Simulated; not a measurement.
{"step": "ring-C6* → chain-C6*", "abbreviations": {"ring-C6": "a ring of bare carbon atoms, C6", "chain-C6": "a chain of bare carbon atoms, C6"}, "face": "Rh(211)", "about": "Part of a survey of atoms and small clusters of C, B, Si and P, some with N or O, which a precursor or co-reactant might leave in the thermal atomic layer deposition of Rh on itself. The slab was cut from the crystal at rev-vdW-DF2's lattice (a = 3.811 Å), and is 8.4 Å thick, with its lowest 50% of atoms held. It has (111) terraces three atoms wide, between (100) steps. In rev-vdW-DF2's tests of this slab with Cl, CO and an adatom, a finer k-mesh than the energies' moved an energy of adsorption by up to 0.02 eV (1.3%), a wider cell (where the site was the same) by 0.006 eV (0.4%), and more held layers by 0.03 eV (1.7%), where the percentages are of those energies' mean size. The clean slab has no moment in rev-vdW-DF2, but r²SCAN+rVV10 has a magnetic state that is 2 meV an atom lower, which isn't used.", "method": "Plane-wave PAW DFT in our DFT code. rev-vdW-DF2 made the structures and vibrations, from starts that learned potentials proposed, and r²SCAN+rVV10, optB88-vdW and RPBE are single points on those structures. optB88-vdW is close kin to rev-vdW-DF2, so their agreement shows little, and RPBE has no dispersion, so it binds large fragments too weakly. A star marks what is adsorbed. Each fragment is alone in its cell on a clean face, where a film that grows is crowded and rough. Energies are electronic, with no zero-point energy unless they say so. The slab is Rh72, with its lowest 36 atoms held, in a cell of 1.07 nm² by 22.5 Å, with a dipole correction. Its k-mesh is 2×2 shifted for structures and 3×3 for energies, which are extrapolated from a Gaussian smearing of 0.2 eV. Each energy had a search for lower electronic states. rev-vdW-DF2's also tested for a magnet, and the other methods have spin only where it found one. Wavenumbers are with the slab held still, so by the reduced mass the stretch of a bond to one of its atoms is too low, by up to about half where that atom is much the lighter. Reactants and products are each at their lowest found, and apart, from runs that aren't among those timed here. Atoms count as bonded within 1.22 times the sum of their covalent radii plus 0.1 Å, and hollows of different stacking aren't told apart.", "search": "The learned potential PET-MAD began 18 scans and 40 guesses with the bonds half made, and refined the lowest, which it also tried at 24 other places. Another learned potential climbed from 32 copies of the lowest tops. DFT tried 3 of the lowest paths, and a lower one may exist. Moves between sites and conformers are taken to be faster than the step. One calculator jumped between all these structures, which is the likely cause of any warning on its trajectory's energy.", "known_errors": ["Against 15 barriers of small molecules on Ru, Rh, Ir and NiAl, derived from measurements (three are those of functionals that match molecular beams, one of them RPBE), the mean absolute error was 0.41 eV (46% of the mean size) in rev-vdW-DF2, 0.50 (55%) in r²SCAN+rVV10, 0.35 (39%) in optB88-vdW and 0.16 (18%) in RPBE. On average rev-vdW-DF2 put the 7 from the gas 0.56 eV (77%) too low, the 5 splittings on the surface 0.29 eV (31%) too low and the 3 recombinations 0.28 eV (22%) too high. In rev-vdW-DF2, 29 differences between them of over 0.2 eV (0.87 on average) were 58% off, and 86% had the right sign. So rev-vdW-DF2 missed our pass mark (0.2 eV and 25%, with differences under 50% off and 85% right in sign). RPBE met it. Trends between faces are barely tested. No measured case had a halogen, a precursor or a large ligand, or was on Mo or a silicide.", "No measured case had B, Si, P, a bare cluster or a C–C scission, and the error in an energy of formation grows with each atom.", "A random 162 steps were searched again on PET-MAD alone, about three times as hard and from another seed. In rev-vdW-DF2 its top was over 0.1 eV lower (about 14% of a typical barrier) in 24, and that much higher in 11. Only 10 of the lower ones were converged saddles that lead to the products, and those were at most 0.5 eV lower.", "As a test of the program alone, VASP made r²SCAN+rVV10 single points on the same structures for 1099 steps of smaller fragments without spin. Its barriers differed from our DFT code's by a mean 0.004 eV (0.6% of their mean size), and by at most 0.03."], "outcome": "The top is a saddle that was converged on DFT's forces, with a negative curvature along its mode. DFT relaxations from its two sides gave the structures before and after it. Those could stop at 0.05 eV/Å, so either may be a shelf and no true minimum.", "top_above_the_reactants_eV": {"rev-vdW-DF2": 0.7, "r²SCAN+rVV10": 0.68, "optB88-vdW": 0.66, "RPBE": 0.67, "range": "0.04 eV, 6% of their mean size (0.04 eV without RPBE)"}, "reaction_energy_eV": {"rev-vdW-DF2": -1.4, "r²SCAN+rVV10": -1.7, "optB88-vdW": -1.28, "RPBE": -1.24, "range": "0.46 eV, 33% of their mean size (0.42 eV without RPBE)", "signs": "agree"}, "rates": {"about": "By transition-state theory, at kT/h over the highest in free energy of the top and the two sides, with no tunnelling, diffusion or count of equivalent paths. Where two fragments meet, a constant is per site, and is to be multiplied by both coverages. The adsorbate's atoms vibrate harmonically on a rigid slab, with imaginary modes and those under 50 cm⁻¹ raised to that, which understates the entropy of what is loosely bound.", "°C": [200, 300, 400], "forward": {"rev-vdW-DF2_zero_point_change_to_the_top_eV": -0.06, "rev-vdW-DF2_prefactor_over_the_top_at_300_°C_per_s": "1.4e+13", "log10_rate_constant_per_s": {"rev-vdW-DF2": [6.2, 7.5, 8.4], "r²SCAN+rVV10": [6.4, 7.6, 8.5], "optB88-vdW": [6.6, 7.8, 8.7], "RPBE": [6.5, 7.7, 8.6], "range": [0.4, 0.3, 0.3], "range_without_RPBE": [0.4, 0.3, 0.3]}}, "backward": {"rev-vdW-DF2_zero_point_change_to_the_top_eV": -0.02, "rev-vdW-DF2_prefactor_over_the_top_at_300_°C_per_s": "7.0e+12", "log10_rate_constant_per_s": {"rev-vdW-DF2": [-9.4, -5.5, -2.7], "r²SCAN+rVV10": [-12.3, -7.9, -4.8], "optB88-vdW": [-7.6, -4.0, -1.5], "RPBE": [-7.3, -3.8, -1.3], "range": [5.0, 4.1, 3.5], "range_without_RPBE": [4.7, 3.9, 3.3]}}}, "in_rev-vdW-DF2": {"apart": {"ring-C6*": "C to 3 Rh (×2); C to 2 Rh (×4)", "chain-C6*": "C to 4 Rh (×2); C to 2 Rh (×4)"}, "along_the_path": {"before": {"eV_against_the_top_on_the_structures_mesh": -0.71, "parting_C5–C6_Å": 1.5, "bonded": "C to 3 Rh (×2); C to 2 Rh (×4)"}, "top": {"eV_against_the_top_on_the_structures_mesh": 0.0, "parting_C5–C6_Å": 2.14, "bonded": "C to 2 Rh (×6)"}, "after": {"eV_against_the_top_on_the_structures_mesh": -0.45, "parting_C5–C6_Å": 3.1, "bonded": "C to 2 Rh (×6)"}}, "at_the_top": {"bonds_to_the_slab_Å": {"C1–Rh(s)": [2.1, 2.37], "C2–Rh(s)": [2.1, 2.13], "C3–Rh(s)": [2.1, 2.13], "C4–Rh(s)": [2.1, 2.37], "C5–Rh(s)": [2.02, 2.04], "C6–Rh(s)": [2.02, 2.04]}, "own_bonds_Å": {"C1–C2": 1.43, "C2–C3": 1.47, "C3–C4": 1.43, "C4–C5": 1.41, "C1–C6": 1.41}, "bader_charge_e": -1.18, "bader_charges_e": {"C1": -0.18, "C2": -0.16, "C3": -0.16, "C4": -0.18, "C5": -0.25, "C6": -0.25}, "work_function_eV": {"clean": 5.15, "with_it": 5.32}, "d_band_centre_of_the_bonded_atoms_when_clean_eV": -1.75, "largest_move_of_a_slab_atom_Å": 0.27, "wavenumbers_cm-1": "446i 194 276 277 363 378 422 445 466 528 542 553 703 843 924 1004 1217 1224", "structure_Å": "C1 0.00 0.00 0.78; C2 0.22 1.37 1.11; C3 -0.92 2.30 1.11; C4 -2.22 1.81 0.77; C5 -2.79 0.54 0.56; C6 -1.13 -0.81 0.56; Rh(s) -0.52 1.63 -0.86; Rh(s) 1.59 -0.19 -0.57; Rh(s) 1.83 2.32 0.15; Rh(s) -0.32 4.08 0.15; Rh(s) -2.73 3.34 -0.57; Rh(s) -2.97 0.81 -1.46; Rh(s) -4.26 -0.78 0.13; Rh(s) -0.83 -0.93 -1.46; Rh(s) -2.14 -2.51 0.13"}}, "run_times": ["a search for a fragment's poses with the learned potential PET-MAD (78 atoms): 567 s on 16 vCPUs (Intel Xeon).", "a search for a step's saddles with the learned potential PET-MAD (78 atoms): 594 s on 16 vCPUs (Intel Xeon).", "rev-vdW-DF2 search for a saddle and its ends in our DFT code, with the learned potential PET-MAD choosing the steps, 2 runs (78 atoms): 334 to 432 s each on 16 vCPUs (AMD EPYC).", "rev-vdW-DF2 relaxation of a slab in our DFT code (72 atoms): 34 s on 16 vCPUs (AMD EPYC).", "rev-vdW-DF2 single point on a slab in our DFT code, with a search for lower electronic states, 3 runs (72 to 78 atoms): 15 to 729 s each on 16 vCPUs (AMD EPYC, Intel Xeon).", "r²SCAN+rVV10 single point on a slab in our DFT code, with a search for lower electronic states, 2 runs (72 to 78 atoms): 139 to 505 s each on 16 vCPUs (AMD EPYC, Intel Xeon).", "optB88-vdW single point on a slab in our DFT code, with a search for lower electronic states, 2 runs (72 to 78 atoms): 33 to 97 s each on 16 vCPUs (AMD EPYC, Intel Xeon).", "RPBE single point on a slab in our DFT code, with a search for lower electronic states, 2 runs (72 to 78 atoms): 38 to 62 s each on 16 vCPUs (AMD EPYC).", "searches for saddles and their ends with a learned potential, and not DFT (78 atoms): 20 s on one shared H100.", "rev-vdW-DF2 force constants of an adsorbate by finite differences in our DFT code (78 atoms): 528 s on 16 vCPUs (AMD EPYC)."]}